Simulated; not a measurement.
{"formula": "CsSnI3", "space_group": "Pnma", "property": "relaxed structure and ground state", "method": {"name": "r²SCAN0", "program": "dft", "in_general": "The crystal is relaxed with density functional theory in a plane-wave PAW code, using r²SCAN0, a hybrid of r²SCAN with a quarter of exact exchange, with spin. DFT starts from a learned potential's guess (PET-MAD or PET-OMat) where that lies near the starting structure, and from the starting structure too where the guess goes far. A few collinear magnetic orders are tried wherever a moment survives, and the relaxation keeps the starting symmetry unless such an order lowers it. All this is at 0 K, for perfectly ordered crystals, without zero-point energy, spin–orbit coupling, a Hubbard U or long-range dispersion forces. Here r²SCAN relaxes each crystal first and searches its magnetic orders. r²SCAN0 then relaxes it again on a coarser k-mesh, and its energy is corrected to the usual mesh by the change that r²SCAN shows between the two. In HSE06, where we tested it, that leaves an error of about 2 meV per atom in an insulator, and up to 20 in a metal. Where both functionals give a crystal no moments and a gap of over 0.15 eV, and r²SCAN shows that the coarser mesh displaces its structure, that is corrected in the same way.", "caveats": ["r²SCAN0 is meant for wide gaps. In our tests, those that it put under 5 eV were 0.8 eV too wide on average.", "Spin–orbit coupling, which is left out, may narrow this gap. In our tests on 207 iodides, pooled over methods from PBE and r²SCAN to hybrids and G₀W₀, it took 0.2 eV off the gap in the median, and up to 0.5.", "Two forms have this group. This is the black perovskite, and the yellow form is calculated apart."]}, "structure": {"cell": {"a": 8.839, "b": 12.389, "c": 8.559}, "sites": [["Cs", "4c", 0.0588, 0.25, 0.5186], ["Sn", "4a", 0, 0, 0], ["I", "4c", -0.0029, 0.25, 0.0588], ["I", "8d", 0.2062, 0.5302, 0.2962]], "relaxed_in": "r²SCAN0", "starting_structure": "a calculated one from the Materials Project", "before_relaxation": {"space_group": "Pnma", "cell": {"a": 8.678, "b": 12.624, "c": 8.73}, "sites": [["Cs", "4c", 0.005, 0.25, 0.4906], ["Sn", "4a", 0, 0, 0], ["I", "4c", 0.0004, 0.25, 0.0198], ["I", "8d", 0.2024, 0.5083, 0.2972]]}}, "values": {"volume_Å3_per_atom": 46.86, "density_g_per_cm3": 4.48, "formation_energy_eV_per_atom": -1.092, "band_gap_eV": 1.77, "least_direct_gap_eV": 1.77, "magnetic_order": "none"}, "notes_on_the_results": {"notes": ["Relaxed CsSnI₃: space group Pnma, 20 atoms in the primitive cell, 46.86 Å³ per atom, 4.48 g/cm³", "Neighbours: Cs has 9 I at 3.93 to 4.66 Å [1 more I at 5.01 Å]. Sn has 6 I (4 at 3.14 and 2 at 3.15 Å) [SnI₆ octahedron]. I1 has 2 Sn at 3.14 Å (162° apart) and 3 Cs (1 at 3.93, 1 at 3.97 and 1 at 4.66 Å). I2 has 2 Sn at 3.14 and 3.15 Å (156° apart) and 3 Cs (1 at 3.93 and 2 at 4.17 Å).", "DFT ends in this structure both from the starting structure and from a learned potential's guess. Those two relaxations were in r²SCAN, from whose result r²SCAN0 went on.", "Formation energy: −1.092 eV per atom, from bcc Cs (space group Im-3m), grey Sn (space group Fd-3m) and solid I₂ (space group Cmce).", "Magnetism: no moments.", "r²SCAN had relaxed the crystal to 47.28 Å³ per atom.", "Band gap (r²SCAN0): 1.77 eV, direct, at Γ. Spin–orbit coupling, which is left out, may narrow this gap. In our tests on 207 iodides, pooled over methods from PBE and r²SCAN to hybrids and G₀W₀, it took 0.2 eV off the gap in the median, and up to 0.5. On this structure r²SCAN's gap is 0.83 eV, and direct. r²SCAN0 is meant for wide gaps. In our tests, those that it put under 5 eV were 0.8 eV too wide on average."]}, "run_times": {"this_calculation": ["r²SCAN single point, 4 runs (20 atoms): from 40 s (18 k-points, spin-polarised) to 59 s (8 k-points) on 4 vCPUs, summing to 3.0 min.", "r²SCAN single point, 2 runs (20 atoms, 64 k-points): 15 to 30 s each on 16 vCPUs.", "r²SCAN relaxation, 5 runs (20 atoms): from 8 s (18 k-points, 2 steps) to 60 s (24 k-points, 8 steps) on 16 vCPUs, summing to 2.5 min.", "r²SCAN relaxation (20 atoms, 8 k-points, 5 steps): 1.9 min on 4 vCPUs (Intel Xeon).", "r²SCAN0 relaxation (20 atoms, 8 k-points, 5 steps): 86 s on 32 vCPUs (AMD EPYC).", "r²SCAN0 single point, 2 runs (20 atoms, 8 k-points): 20 to 37 s each on 32 vCPUs (AMD EPYC).", "r²SCAN single point with band energies (20 atoms, 24 k-points, bands at 52 k-points): 37 s on 16 vCPUs (AMD EPYC).", "r²SCAN single point with band energies (20 atoms, 24 k-points, bands at 4 k-points): 24 s on 4 vCPUs (AMD EPYC).", "Together these used 2.7 vCPU-hours."]}}